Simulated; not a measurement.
{"formula": "Ta7Mo", "space_group": "C2/m", "property": "orbital make-up of the electronic states", "method": {"name": "r²SCAN, with Löwdin's projections of the states", "program": "our DFT code", "known_error": "In our tests on 61 crystals, our DFT code and VASP agreed within 0.05 eV on a centre and 1 point on a share nine times in ten, but another choice of orbitals often changes a share by 10 to 60% of itself, and typically moves a centre by 0.1 eV, or by 0.3 for an early metal's d and 0.7 for a metal's p."}, "notes": ["Our DFT code projects the states on free atoms' orbitals, made orthogonal by Löwdin's method, and our own script averages over energy, so counts and shares are approximate.", "A shell's centre is the mean energy of the middle 80% of its filled states, over all its element's atoms, and its marks are the means around their 10% and 90% points. Its count includes its share of the bonds, so a formally empty shell has one too.", "Energies are from the Fermi level, and states are counted down to −17 eV. A shell may have gaps between its marks, so its centre is a mean and needn't be a level. Weight in a distant band can pull a mark far out, and the centre too.", "Densities of states are of both spins, and are converged to about 5%, except beside narrow peaks and in dips. Those at the Fermi level are averaged over about 0.1 eV, so beside a steep edge they take in its tail.", "The rest of the states lies in shells that aren't named, such as most elements' outer s, or in no orbital, as between the atoms. Most metals' empty p shells aren't projected on, so their neighbours' counts and shares take in part of that weight.", "These states are calculated without spin–orbit coupling, which would split Ta 5d."], "structure": {"cell": {"a": 9.842, "b": 4.641, "c": 6.579, "beta": 109.48}, "sites": [["Ta", "2a", 0, 0, 0], ["Ta", "4i", 0.2402, 0, 0.3739], ["Ta", "4i", 0.2457, 0, 0.8694], ["Ta", "4i", 0.4983, 0, 0.256], ["Mo", "2c", 0, 0, 0.5]], "relaxed_in": "r²SCAN", "starting_structure": "a calculated one from the Alexandria database"}, "values": {"filled_shells": {"Ta 5d": {"electrons_per_atom": 4.0, "centre_eV": -1.81, "lower_mark_eV": -3.9, "upper_mark_eV": -0.4}, "Mo 4d": {"electrons_per_atom": 5.4, "centre_eV": -1.95, "lower_mark_eV": -3.9, "upper_mark_eV": -0.6}}, "states_at_the_fermi_level_per_eV_per_atom": 1.01, "mean_states_per_eV_per_atom_in_ranges_from_the_fermi_level": {"−1.5 to 0 eV": 1.35, "−0.3 to 0 eV": 1.23, "0 to 0.3 eV": 0.92, "0 to 1.5 eV": 0.54}, "shares_at_the_fermi_level_percent": {"Ta 5d": 78, "Mo 4d": 7, "the rest": 15}, "states_at_the_fermi_level_per_eV_per_atom_of_its_element": {"Ta 5d": 0.9, "Mo 4d": 0.56}}, "ground_state": {"method": "r²SCAN", "program": "our DFT code", "energy_above_hull_meV_per_atom": 16, "magnetic_order": "none"}, "notes_on_the_results": {"notes": ["Within 1.5 eV of the Fermi level the density of states, per eV and atom and averaged over about 0.1 eV, is highest (1.64) at the lower end of that range. Within 1.5 eV of the Fermi level it is lowest (0.29) at +1.25 eV."]}, "run_times": {"this_property": ["Our DFT code, r²SCAN single point with density of states (8 atoms, 486 k-points, 2,816-point k-mesh for the density of states): 38 s on 16 vCPUs (AMD EPYC)."]}}